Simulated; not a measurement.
{"formula": "Rb3Bi2SbTe6", "space_group": "C2/m", "property": "orbital make-up of the electronic states", "method": {"name": "r²SCAN+rVV10, with Löwdin's projections of the states", "program": "our DFT code", "known_error": "In our tests on 61 crystals, our DFT code and VASP agreed within 0.05 eV on a centre and 1 point on a share nine times in ten, but another choice of orbitals often changes a share by 10 to 60% of itself, and typically moves a centre by 0.1 eV, or by 0.3 for an early metal's d and 0.7 for a metal's p."}, "notes": ["Our DFT code projects the states on free atoms' orbitals, made orthogonal by Löwdin's method, and our own script averages over energy, so counts and shares are approximate.", "A shell's centre is the mean energy of the middle 80% of its filled states, over all its element's atoms, and its marks are the means around their 10% and 90% points. Its count includes its share of the bonds, so a formally empty shell has one too.", "Energies are from the valence-band top, and states are counted down to −17 eV. A shell may have gaps between its marks, so its centre is a mean and needn't be a level. Weight in a distant band can pull a mark far out, and the centre too.", "The shares of the highest filled and the lowest empty state are means over any states that are degenerate with them. Those within 0.3 eV can differ, since a flatter band nearby can outweigh that state.", "The rest of the states lies in shells that aren't named, such as most elements' outer s, or in no orbital, as between the atoms. Most metals' empty p shells aren't projected on, so their neighbours' counts and shares take in part of that weight.", "These states are calculated without spin–orbit coupling, which would split Bi 6p, Rb 4p, Sb 5p and Te 5p, and could mix or swap the make-up of the band edges.", "The remaining notes are on the crystal's structure and ground state.", "The ground state's two gaps alone don't show whether spin–orbit coupling has inverted the bands.", "Without spin–orbit coupling, the gap in r²SCAN+rVV10 of a compound of Pb, Bi or Po can be far wider than the real one, as it is in PbTe and Bi₂Te₃.", "With spin–orbit coupling a gap in r²SCAN+rVV10 is usually too narrow, unless the bands are inverted, so it needn't be nearer the real one than the gap without."], "values": {"filled_shells": {"Rb 4p": {"electrons_per_atom": 6.0, "centre_eV": -11.2, "lower_mark_eV": -11.4, "upper_mark_eV": -10.9}, "Bi 6s": {"electrons_per_atom": 2.0, "centre_eV": -10.31, "lower_mark_eV": -12.2, "upper_mark_eV": -4.0}, "Bi 6p": {"electrons_per_atom": 2.5, "centre_eV": null, "lower_mark_eV": null, "upper_mark_eV": -1.8}, "Sb 5s": {"electrons_per_atom": 2.0, "centre_eV": -8.07, "lower_mark_eV": -11.2, "upper_mark_eV": -0.9}, "Sb 5p": {"electrons_per_atom": 2.6, "centre_eV": null, "lower_mark_eV": null, "upper_mark_eV": -1.8}, "Te 5s": {"electrons_per_atom": 1.8, "centre_eV": -10.14, "lower_mark_eV": -11.7, "upper_mark_eV": -7.9}, "Te 5p": {"electrons_per_atom": 4.7, "centre_eV": -1.53, "lower_mark_eV": -3.8, "upper_mark_eV": -0.4}}, "shares_within_0.3_eV_of_the_valence_band_top_percent": {"Te 5p": 83, "Sb 5s": 11, "Bi 6s": 2, "the rest": 3}, "shares_within_0.3_eV_of_the_conduction_band_bottom_percent": {"Bi 6p": 40, "Sb 5p": 20, "Te 5s": 16, "Te 5p": 15, "the rest": 8}, "shares_of_the_highest_filled_state_percent": {"Te 5p": 83, "Sb 5s": 13, "Bi 6s": 1, "the rest": 3}, "shares_of_the_lowest_empty_state_percent": {"Bi 6p": 43, "Sb 5p": 21, "Te 5s": 20, "Te 5p": 4, "the rest": 11}}, "structure": {"cell": {"a": 7.844, "b": 13.586, "c": 8.902, "beta": 107.08}, "sites": [["Rb", "2a", 0, 0, 0], ["Rb", "4g", 0, 0.3314, 0], ["Bi", "4h", 0, 0.1664, 0.5], ["Sb", "2d", 0, 0.5, 0.5], ["Te", "4i", 0.2407, 0, 0.7046], ["Te", "8j", 0.2317, 0.3361, 0.7037]], "relaxed_in": "r²SCAN+rVV10", "starting_structure": "a calculated one from the Alexandria database"}, "ground_state": {"method": "r²SCAN+rVV10", "program": "our DFT code", "energy_above_hull_meV_per_atom": 1, "magnetic_order": "none"}, "notes_on_the_results": {"notes": ["Part of Bi 6p lies far down, among the s bands, which pull its lower mark down to −8.4 eV, and can pull its centre too, which comes out at −3.16 eV, so neither is given as a value.", "Part of Sb 5p lies far down, among the s bands, which pull its lower mark down to −8.3 eV, and can pull its centre too, which comes out at −3.26 eV, so neither is given as a value.", "The highest energy at which Rb 4p holds most of the states is −11.05 eV, with no empty range between that and the next filled states."]}, "run_times": {"this_property": ["Our DFT code, r²SCAN+rVV10 single point with density of states (12 atoms, 48 k-points, 567-point k-mesh for the density of states): 83 s on 16 vCPUs (Intel Xeon)."]}}